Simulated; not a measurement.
{"step": "Al(C2H5)I* → Al(C2H5)* + I*", "face": "η₂-CuAl(001)", "about": "Part of a network of reactions for the thermal atomic layer deposition of CuAl on itself. The slab was cut from the crystal at rev-vdW-DF2's lattice (a = 12.064, b = 4.085, c = 6.914 Å), and is 11.3 Å thick, with its lowest 70% of atoms held and Al and Cu outermost. That cell is monoclinic, with β = 124.9°. In rev-vdW-DF2 it had the lowest surface energy of 43 endings of 6 low-index faces that aren't polar, each in its smallest cell, at chemical potentials midway between those of the film's equilibria with its two neighbouring solids. In rev-vdW-DF2's tests of this slab with Cl, CO and an adatom, a finer k-mesh than the energies' moved an energy of adsorption by up to 0.02 eV (1.6%), a wider cell (where the site was the same) by 0.01 eV (1.1%), and more held layers by 0.05 eV (3.6%), where the percentages are of those energies' mean size. The film is taken to be this form of the crystal, though it may grow in another, or be amorphous.", "method": "Plane-wave PAW DFT in our DFT code. rev-vdW-DF2 made the structures and vibrations, from starts that learned potentials proposed, and r²SCAN+rVV10, optB88-vdW and RPBE are single points on those structures. optB88-vdW is close kin to rev-vdW-DF2, so their agreement shows little, and RPBE has no dispersion, so it binds large fragments too weakly. A star marks what is adsorbed. Each fragment is alone in its cell on a clean face, where a film that grows is crowded and rough. Energies are electronic, with no zero-point energy unless they say so. The slab is Al60Cu55, with its lowest 80 atoms held, in a cell of 1.23 nm² by 30 Å, with a dipole correction. Its k-mesh is 2×2 shifted for structures and 3×3 shifted for energies, which are extrapolated from a Gaussian smearing of 0.2 eV. Each energy had a search for lower electronic states. rev-vdW-DF2's also tested for a magnet, and the other methods have spin only where it found one. Wavenumbers are with the slab held still, so by the reduced mass the stretch of a bond to one of its atoms is too low, by up to about half where that atom is much the lighter. Reactants and products are each at their lowest found, and apart, from runs that aren't among those timed here. Atoms count as bonded within 1.22 times the sum of their covalent radii plus 0.1 Å, and hollows of different stacking aren't told apart.", "search": "The learned potential PET-MAD began 18 scans and 40 guesses with the bonds half made, and refined the lowest, which it also tried at 24 other places. Another learned potential climbed from 32 copies of the lowest tops. DFT tried 4 of the lowest paths, and a lower one may exist. Moves between sites and conformers are taken to be faster than the step. One calculator jumped between all these structures, which is the likely cause of any warning on its trajectory's energy.", "known_errors": ["Against 15 barriers of small molecules on Ru, Rh, Ir and NiAl, derived from measurements (three are those of functionals that match molecular beams, one of them RPBE), the mean absolute error was 0.41 eV (46% of the mean size) in rev-vdW-DF2, 0.50 (55%) in r²SCAN+rVV10, 0.35 (39%) in optB88-vdW and 0.16 (18%) in RPBE. On average rev-vdW-DF2 put the 7 from the gas 0.56 eV (77%) too low, the 5 splittings on the surface 0.29 eV (31%) too low and the 3 recombinations 0.28 eV (22%) too high. In rev-vdW-DF2, 29 differences between them of over 0.2 eV (0.87 on average) were 58% off, and 86% had the right sign. So rev-vdW-DF2 missed our pass mark (0.2 eV and 25%, with differences under 50% off and 85% right in sign). RPBE met it. Trends between faces are barely tested. No measured case had a halogen, a precursor or a large ligand, or was on Mo or a silicide.", "In all 26 whole reactions that were checked against tabulated enthalpies (of metal halides, carbonyls and RuO₄), all four methods put the way from the gaseous precursor to the film too far uphill, by a mean 1.6 to 1.9 eV a molecule (47% to 57% of the mean size). Their spread doesn't show this error, and how it's shared among the steps is unknown.", "A random 162 steps were searched again on PET-MAD alone, about three times as hard and from another seed. In rev-vdW-DF2 its top was over 0.1 eV lower (about 14% of a typical barrier) in 24, and that much higher in 11. Only 10 of the lower ones were converged saddles that lead to the products, and those were at most 0.5 eV lower.", "As a test of the program alone, VASP made r²SCAN+rVV10 single points on the same structures for 1099 steps of smaller fragments without spin. Its barriers differed from our DFT code's by a mean 0.004 eV (0.6% of their mean size), and by at most 0.03."], "outcome": "The top is a saddle that was converged on DFT's forces, with a negative curvature along its mode. DFT relaxations from its two sides gave the structures before and after it. Those could stop at 0.05 eV/Å, so either may be a shelf and no true minimum.", "top_above_the_reactants_eV": {"rev-vdW-DF2": 0.22, "r²SCAN+rVV10": 0.25, "optB88-vdW": 0.24, "RPBE": 0.23, "range": "0.03 eV, 13% of their mean size (0.03 eV without RPBE)"}, "reaction_energy_eV": {"rev-vdW-DF2": -0.05, "r²SCAN+rVV10": 0.08, "optB88-vdW": -0.09, "RPBE": -0.15, "range": "0.23 eV, of values near zero (0.17 eV without RPBE)", "signs": "differ"}, "rates": {"about": "By transition-state theory, at kT/h over the highest in free energy of the top and the two sides, with no tunnelling, diffusion or count of equivalent paths. Where two fragments meet, a constant is per site, and is to be multiplied by both coverages. The adsorbate's atoms vibrate harmonically on a rigid slab, with imaginary modes and those under 50 cm⁻¹ raised to that, which understates the entropy of what is loosely bound.", "°C": [200, 300, 400], "forward": {"rev-vdW-DF2_zero_point_change_to_the_top_eV": -0.01, "rev-vdW-DF2_prefactor_over_the_top_at_300_°C_per_s": "1.9e+12", "log10_rate_constant_per_s": {"rev-vdW-DF2": [10.0, 10.4, 10.7], "r²SCAN+rVV10": [9.6, 10.1, 10.4], "optB88-vdW": [9.8, 10.2, 10.5], "RPBE": [9.9, 10.3, 10.6], "range": [0.4, 0.3, 0.3], "range_without_RPBE": [0.4, 0.3, 0.3]}}, "backward": {"rev-vdW-DF2_zero_point_change_to_the_top_eV": 0.0, "rev-vdW-DF2_prefactor_over_the_top_at_300_°C_per_s": "1.4e+12", "log10_rate_constant_per_s": {"rev-vdW-DF2": [9.3, 9.8, 10.2], "r²SCAN+rVV10": [10.4, 10.7, 10.9], "optB88-vdW": [8.7, 9.3, 9.7], "RPBE": [8.2, 8.9, 9.4], "range": [2.2, 1.8, 1.5], "range_without_RPBE": [1.7, 1.4, 1.2]}}}, "in_rev-vdW-DF2": {"apart": {"Al(C2H5)I*": "Al to 2 Al and 1 Cu; I to 1 Al", "Al(C2H5)*": "Al to 3 Al and 1 Cu", "I*": "I to 2 Al"}, "along_the_path": {"before": {"eV_against_the_top_on_the_structures_mesh": -0.16, "parting_Al1–I9_Å": 2.73, "bonded": "Al to 3 Al and 2 Cu; I to 1 Al"}, "top": {"eV_against_the_top_on_the_structures_mesh": 0.0, "parting_Al1–I9_Å": 3.38, "bonded": "Al to 3 Al and 2 Cu; I to 2 Al"}, "after": {"eV_against_the_top_on_the_structures_mesh": 0.0, "parting_Al1–I9_Å": 3.78, "bonded": "Al to 3 Al and 2 Cu; I to 2 Al"}}, "at_the_top": {"bonds_to_the_slab_Å": {"Al1–Al(s)": [2.58, 2.78, 2.83], "Al1–Cu(s)": [2.65, 2.69], "I9–Al(s)": [2.87, 2.93]}, "own_bonds_Å": {"Al1–C2": 2.0, "C2–H3": 1.1, "C2–H4": 1.1, "C2–C5": 1.53, "C5–H6": 1.1, "C5–H7": 1.1, "C5–H8": 1.1}, "bader_charge_e": "not given, as its basins were doubtful", "work_function_eV": {"clean": 4.09, "with_it": 4.3}, "d_band_centre_of_the_bonded_atoms_when_clean_eV": -3.68, "largest_move_of_a_slab_atom_Å": 0.33, "wavenumbers_cm-1": "8 41 43 60 77 88 126 147 168 219 268 553 580 892 929 988 1142 1206 1361 1388 1438 1446 2917 2919 2956 2973 2988", "structure_Å": "Al1 0.00 0.00 1.45; C2 0.72 0.02 3.32; H3 1.53 -0.73 3.34; H4 -0.09 -0.38 3.95; C5 1.21 1.38 3.83; H6 1.59 1.30 4.86; H7 2.02 1.78 3.20; H8 0.41 2.13 3.83; I9 -3.01 1.20 2.43; Cu(s) -0.07 0.17 -1.23; Al(s) 2.26 -0.13 -0.23; Al(s) -1.52 1.89 0.08; Cu(s) 1.04 2.01 0.08; Al(s) -1.27 -1.88 0.22; Al(s) -4.62 0.25 0.18"}}, "doubts": ["Some of these results are doubtful; see the notes after them."], "notes_on_the_results": {"doubts": ["On a rigid slab the saddle has no imaginary mode, so its lowest one is left out of the rates."]}, "run_times": ["a search for a fragment's poses with the learned potential PET-MAD (124 atoms): 1,000 s on 16 vCPUs (Intel Xeon).", "a search for a step's saddles with the learned potential PET-MAD (124 atoms): 870 s on 16 vCPUs (Intel Xeon).", "rev-vdW-DF2 search for a saddle and its ends in our DFT code, with the learned potential PET-MAD choosing the steps, 2 runs (124 atoms): 1,529 to 1,941 s each on 16 vCPUs (Intel Xeon).", "rev-vdW-DF2 relaxation of a slab in our DFT code (115 atoms): 109 s on 16 vCPUs (Intel Xeon).", "rev-vdW-DF2 single point on a slab in our DFT code, with a search for lower electronic states, 3 runs (115 to 124 atoms): 36 to 639 s each on 16 vCPUs (AMD EPYC).", "r²SCAN+rVV10 single point on a slab in our DFT code, with a search for lower electronic states, 2 runs (115 to 124 atoms): 228 to 280 s each on 16 vCPUs (AMD EPYC).", "optB88-vdW single point on a slab in our DFT code, with a search for lower electronic states, 2 runs (115 to 124 atoms): 81 to 135 s each on 16 vCPUs (AMD EPYC, Intel Xeon).", "RPBE single point on a slab in our DFT code, with a search for lower electronic states, 2 runs (115 to 124 atoms): 62 to 85 s each on 16 vCPUs (AMD EPYC).", "searches for saddles and their ends with a learned potential, and not DFT (124 atoms): 21 s on one shared H100.", "rev-vdW-DF2 force constants of an adsorbate by finite differences in our DFT code, 2 runs (124 atoms): 962 to 1,234 s each on 16 vCPUs (AMD EPYC, Intel Xeon)."]}